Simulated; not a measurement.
{"formula": "Li2AgF6", "space_group": "P4_2/mnm", "property": "relaxed structure and formation energy", "method": {"name": "r²SCAN", "program": "dft", "known_error": "On oxides and halides in our tests, it missed measured formation enthalpies by 0.07 eV per atom and volumes by 1% on average. Its competing phases and elements may have used any of our builds. Put on one zero, their energies agreed within 0.13 meV per atom in nine of ten, but about one magnetic run in fifty ended in another state."}, "notes": ["A learned potential took the relaxation's first steps, and DFT finished it. No distortion of lower symmetry was looked for, except any that an order of spins or orbitals brings, so the crystal may be unstable against one.", "The hull is built from a list of measured and predicted phases of these elements, in the same method. Most of those were relaxed by a learned potential and then loosely by DFT, which in a few left the potential's cell as it was.", "In our tests the cohesive energies of 22 transition metals missed by 0.4 eV per atom on average, and a compound carries its elements' errors in proportion.", "A label such as F1 counts that element's sites, in the structure's order.", "The formation energy is relative to bcc Li, fcc Ag and F₂ molecules.", "The relaxed crystal is itself among the listed phases, one from the Materials Project.", "Its gap is called direct or indirect in the zone of the magnetic cell, which is twice as large as the crystal's primitive cell and folds its bands.", "r²SCAN can choose the wrong magnetic order, or give one to a crystal that really has none."], "caution": "Some of these results are doubtful; see the notes after them.", "structure": {"cell": {"a": 4.749, "c": 8.928}, "sites": [["Li", "4e", 0, 0, 0.3418], ["Ag", "2a", 0, 0, 0], ["F", "4f", 0.3101, 0.3101, 0], ["F", "8j", 0.3105, 0.3105, 0.337]], "relaxed_in": "r²SCAN", "before_relaxation": {"source": "a calculated one from the Materials Project", "space_group": "P4_2/mnm", "cell": {"a": 4.739, "c": 8.87}, "sites": [["Li", "4e", 0, 0, 0.3416], ["Ag", "2a", 0, 0, 0], ["F", "4f", 0.3099, 0.3099, 0], ["F", "8j", 0.3093, 0.3093, 0.3357]]}}, "values": {"formation_energy_eV_per_atom": -1.977, "energy_above_hull_meV_per_atom": 0, "cohesive_energy_eV_per_atom": 3.23, "band_gap_eV": 0.67, "gap_is_direct": true, "least_direct_gap_eV": 0.67, "density_g_per_cm3": 3.89, "volume_Å3_per_atom": 11.19, "magnetic_order": "antiferromagnetic", "kind_of_order_is_decided_in_this_method": true, "net_moment_μB_per_formula_unit": 0.0, "dimensions_of_bonding": 3, "is_polar": false, "nearest_neighbours_Å": {"Li–F": 1.9, "Ag–F": 1.93}, "neighbours": {"Li": "6 F (2 at 1.90, 2 at 2.04 and 2 at 2.09 Å) [LiF₆ octahedron, angles 77 to 99°]", "Ag": "6 F (4 at 1.93 and 2 at 2.08 Å) [AgF₆ octahedron, angles 82 to 98°]", "F1": "2 Li at 1.90 Å and 1 Ag at 2.08 Å", "F2": "1 Ag at 1.93 Å and 2 Li at 2.04 and 2.09 Å"}, "shortest_distances_of_other_pairs_Å": {"Li–Li": 2.82, "Li–Ag": 3.05}, "lowest_mixture_of_other_formulas": [{"formula": "LiAgF6", "space_group": "R-3", "share_of_atoms": 0.444, "formation_energy_eV_per_atom": -1.441, "structure_is_by_analogy": true}, {"formula": "LiAgF4", "space_group": "C2/c", "share_of_atoms": 0.333, "formation_energy_eV_per_atom": -1.888, "structure_is_from": "the Materials Project"}, {"formula": "LiF", "space_group": "Fm-3m", "share_of_atoms": 0.222, "formation_energy_eV_per_atom": -3.171, "structure_is_from": "the Materials Project"}], "energy_above_that_mixture_meV_per_atom": -2}, "notes_on_the_results": {"notes": ["Through its 6 F, Li shares edges with 1 Li and 1 Ag, and corners with 4 Li (Li–F–Li 130°) and 4 Ag. Through its 6 F, Ag shares edges with 2 Li, and corners with 8 Li.", "Learned potentials relaxed some other structures of this formula and put them higher, and DFT didn't calculate them. The nearest is in space group Fm-3m, and is estimated to lie about 300 meV per atom higher.", "Without a U, the gap in r²SCAN of a compound with moments on an open d shell can be several times too narrow."]}, "run_times": {"relaxation_and_ground_state": ["The learned potential PET-MAD, first guess at the structure, which DFT may not use (18 atoms): 19 s on 4 vCPUs (AMD EPYC).", "r²SCAN single point, 6 runs: from 6 s (18 atoms, 64 k-points, light settings) to 20 s (18 atoms, 192 k-points, spin-polarised) on 4 vCPUs (AMD EPYC), summing to 76 s.", "r²SCAN single point, 5 runs (spin-polarised): from 9 s (36 atoms, 32 k-points, light settings) to 19 s (36 atoms, 108 k-points) on 16 vCPUs (AMD EPYC), summing to 62 s.", "r²SCAN relaxation, 2 runs (spin-polarised): 10 s (18 atoms, 100 k-points, 7 steps) and 27 s (36 atoms, 54 k-points, 6 steps) on 16 vCPUs (AMD EPYC).", "r²SCAN single point with band energies, 3 runs (36 atoms, 108 k-points, spin-polarised): from 33 s (bands at 7 k-points) to 55 s (bands at 63 k-points) on 16 vCPUs (AMD EPYC), summing to 2.2 min.", "Together these used 69 vCPU-minutes."]}}